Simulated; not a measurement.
{"formula": "Sr2Pd3Sn4Ge", "space_group": "P-4m2", "property": "plasma frequency and Fermi velocity", "method": {"name": "r²SCAN", "program": "The DFT code and BoltzTraP2 26.3.1", "known_error": "In our tests on 28 metals, its plasma frequencies missed the measured ones by 13% in the median and were mostly too high, most of all in the magnets Fe and FeSn, at 1.7 and 2.6 times the measured."}, "notes": ["BoltzTraP2 interpolated the bands from 550 irreducible k-points. The sums over the Fermi surface are at 300 K, without spin–orbit coupling. The plasma frequency is Drude's, unscreened. All electrons are taken to have one mean free path λ, which isn't calculated. Correlations that make electrons heavier are left out."], "values": {"plasma_frequency_eV": 4.25, "rms_fermi_velocity_1e5_m_per_s": 6.61, "resistivity_times_mean_free_path_1e-16_ohm_m2": 19.0, "lowest_plasma_frequency_eV": 2.25, "highest_plasma_frequency_eV": 4.96, "resistivity_times_mean_free_path_along_best_axis_1e-16_ohm_m2": 14.2, "resistivity_times_mean_free_path_along_worst_axis_1e-16_ohm_m2": 60.5}, "structure": {"cell": {"a": 4.618, "c": 11.138}, "sites": [["Sr", "2g", 0, 0.5, 0.2491], ["Pd", "1a", 0, 0, 0], ["Pd", "2g", 0, 0.5, 0.6275], ["Sn", "1c", 0.5, 0.5, 0.5], ["Sn", "1d", 0, 0, 0.5], ["Sn", "2g", 0, 0.5, 0.8639], ["Ge", "1b", 0.5, 0.5, 0]], "relaxed_in": "r²SCAN", "starting_structure": "a calculated one from the Alexandria database"}, "ground_state": {"method": "r²SCAN", "program": "dft", "energy_above_hull_meV_per_atom": 45, "magnetic_order": "none"}, "notes_on_the_results": {"notes": ["The plasma frequency is 4.96 eV in the ab plane and 2.25 along c, with a root mean square of 4.25. On their own k-mesh, these sums have 0.38 states per eV and atom at the Fermi level.", "The resistivity times λ is 14.2 × 10⁻¹⁶ Ω m² in the ab plane and 60.5 along c, with a harmonic mean of 19.0."]}, "run_times": {"this_property": ["r²SCAN single point with band energies (10 atoms, 196 k-points, bands at 40 k-points): 25 s on 4 vCPUs (AMD EPYC).", "r²SCAN single point with band energies, 6 runs (10 atoms, 196 k-points): from 15 s (bands at 93 k-points) to 47 s (bands at 320 k-points) on 16 vCPUs (AMD EPYC), summing to 3.1 min.", "BoltzTraP2, band interpolation and Boltzmann transport, 4 runs (10 atoms, 5 bands): from 3 s (40 irreducible k-points) to 7 s (550 irreducible k-points) on 4 vCPUs (AMD EPYC), summing to 19 s.", "Together these used 53 vCPU-minutes."]}}